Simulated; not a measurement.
{"formula": "K2HoPuO6", "space_group": "Fm-3m", "property": "band gap", "method": {"name": "HSE06, without phonons or spin–orbit coupling", "program": "our DFT code", "known_error": "We have no test on such magnets, and in our tests on four magnetic dioxides of actinides HSE06 missed the measured gap by 0.3 eV on average."}, "notes": ["Whether the gap is direct is judged in the zone of the magnetic cell, which is twice as large as the crystal's primitive cell and folds its bands.", "Real 4f levels can lie within the gap, and absorb light below it.", "Spin–orbit coupling, which is left out, splits a partly filled f shell, and may change this gap markedly.", "The remaining notes are on the crystal's structure and ground state.", "Ho is calculated as trivalent, with its 4f electrons held in the core, so their moment and levels are left out. Its PAW file is pslibrary's, regenerated with an added f projector that was set by agreement with VASP.", "A partly filled 5f shell has several states in r²SCAN, and a calculation can end in one that is up to 0.1 eV per atom above the lowest, with another gap and another ranking of the magnetic orders.", "r²SCAN puts the filled 5f levels of plutonium too high and the empty ones too low, so the real gap may be much wider than r²SCAN's, as it was by 1.5 to 2 eV in our tests of three dioxides.", "The ground state's values with spin–orbit coupling are our DFT code's without it, plus the changes that VASP finds in r²SCAN, since our DFT code can't add it with our PAW files that hold 4f electrons in the core.", "r²SCAN can choose the wrong magnetic order, or give one to a crystal that really has none."], "caution": "The crystal's structure or ground state is in some doubt; see the notes after the results.", "values": {"band_gap_eV": 3.15, "gap_type": "indirect, but nearly direct", "least_direct_gap_eV": 3.18, "band_gap_with_spin_orbit_eV": null}, "structure": {"cell": {"a": 8.457}, "sites": [["K", "8c", 0.25, 0.25, 0.25], ["Ho", "4a", 0, 0, 0], ["Pu", "4b", 0.5, 0.5, 0.5], ["O", "24e", 0.2634, 0, 0]], "relaxed_in": "r²SCAN", "starting_structure": "a calculated one from the Alexandria database"}, "ground_state": {"method": "r²SCAN", "program": "our DFT code", "energy_above_hull_meV_per_atom": 0, "band_gap_eV": 2.11, "band_gap_with_spin_orbit_eV": 1.62, "magnetic_order_without_4f_moments": "antiferromagnetic"}, "notes_on_the_results": {"notes": ["HSE06 with spin–orbit coupling isn't set up here for magnets. The change that the coupling makes in VASP's r²SCAN would leave a gap of 2.66 eV, but what it does to this partly filled shell there needn't hold in HSE06.", "The remaining notes are on the crystal's structure and ground state.", "The ground state's moments on plutonium are the spins alone, without the orbital moments that spin–orbit coupling brings. The real moments on plutonium, and their order, may be quite different, or they may vanish.", "The ground state's band edges weren't searched for again with spin–orbit coupling, so its gap with that may be too wide."]}, "run_times": {"this_property": ["Our DFT code, HSE06 single point with band energies, 2 runs (20 atoms, 36 k-points, bands at 5 k-points, spin-polarised): 2.8 to 3.3 min each on 16 vCPUs (AMD EPYC).", "Our DFT code, PBEsol+U single point, 2 runs (20 atoms, 16 k-points, spin-polarised): 4 to 6 s each on 4 vCPUs (AMD EPYC).", "Our DFT code, PBEsol+U search for the lowest filling of the orbitals (20 atoms, 16 k-points, spin-polarised, light settings): 15 s on 4 vCPUs (AMD EPYC).", "Together these used 98 vCPU-minutes."]}}